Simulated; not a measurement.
{"formula": "Na2SrBr4", "space_group": "Imma", "property": "effective masses", "method": {"name": "r²SCAN+rVV10 without spin–orbit coupling or phonons, as the bare bands' conductivity masses, averaged over each edge's carriers at 300 K", "program": "The DFT code and BoltzTraP2 26.3.1", "known_error": "In our tests against HSE06 with spin–orbit coupling, r²SCAN's mean masses were 8% off for the electrons of 12 semiconductors and 13% off for the holes of nine, which were mostly too light."}, "notes": ["A carrier's mass is the harmonic mean over directions.", "The distance to the next band is the least at one k-point, among the states within 0.1 eV of the edge.", "Values are capped at 50 mₑ. A heavier mass is only rough, and the interpolation's noise can make it far too light.", "The remaining notes are on the crystal's structure and ground state.", "The gap of a halide in r²SCAN+rVV10 is typically 25 to 35% too narrow, by our tests."], "structure": {"cell": {"a": 8.527, "b": 9.01, "c": 12.147}, "sites": [["Na", "4c", 0.25, 0.25, 0.25], ["Na", "4e", 0, 0.25, 0.6418], ["Sr", "4a", 0, 0, 0], ["Br", "8h", 0, 0.0233, 0.2473], ["Br", "8i", 0.2403, 0.25, 0.0039]], "relaxed_in": "r²SCAN+rVV10", "starting_structure": "a calculated one from the Alexandria database"}, "values": {"electron_mass_mₑ": 0.37, "electron_masses_by_direction_mₑ": {"along b": 0.36, "along c": 0.38, "along a": 0.38}, "electron_density_of_states_mass_mₑ": 0.37, "effective_density_of_conduction_states_at_300_K_per_cm3": 5.6e+18, "conduction_bottom_at": "Γ", "distance_to_the_next_conduction_band_eV": 0.81, "hole_mass_mₑ": 2.6, "hole_masses_by_direction_mₑ": {"along a": 0.97, "along c": 9.7, "along b": "over 50"}, "hole_density_of_states_mass_mₑ": 5.6, "effective_density_of_valence_states_at_300_K_per_cm3": 3.3e+20, "valence_top_at": "Γ", "distance_to_the_next_valence_band_eV": 0.0}, "ground_state": {"method": "r²SCAN+rVV10", "program": "dft", "energy_above_hull_meV_per_atom": 57, "magnetic_order": "none"}, "notes_on_the_results": {"notes": ["Holes, whose edge lies at Γ: 0.97 mₑ along a, 9.73 along c and 77 along b, with a harmonic mean of 2.61. Their density-of-states mass, with all bands and valleys, is 5.57 mₑ. At the edge's own wavevector, the next band lies 0.07 eV lower. Among the states within 0.1 eV of the edge, that vertical distance falls to zero."]}, "run_times": {"this_property": ["r²SCAN+rVV10 single point with band energies, 6 runs (14 atoms, 3×3×3 k-mesh): from 3 s (bands at 27 k-points) to 40 s (bands at 320 k-points) on 16 vCPUs, summing to 94 s.", "BoltzTraP2, band interpolation and Boltzmann transport (14 atoms, 9 bands, 454 irreducible k-points): 12 s on 4 vCPUs (AMD EPYC).", "Together these used 26 vCPU-minutes."]}}